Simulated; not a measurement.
{"material": "amorphous SiO₂/largely crystalline HfO₂ with an oxide layer of 75% V and 25% Ti", "family": "dipole layers between amorphous silica and largely crystalline hafnia", "design": {"dopant": "V", "codopant": "Ti", "share": 25}, "added_cations_1e14_per_cm2": {"Ti": 1.81, "V": 5.44}, "method": "Learned potentials made this structure. NEP89 quenched the two films, and PET-MAD relaxed them, and then, with every mass set to 25 u, melted the middle of the stack at 5000 K, held it at 3200 K for 4.5 ps, cooled it to 1400 K in 9 ps and then to 100 K, and relaxed it. r²SCAN at 500 eV (PAW, Γ point, dipole correction) then relaxed it for up to 12 steps, towards 0.12 eV/Å. Atoms tagged 0 stayed where the potentials put them, and those tagged 2 moved as one body. The undoped stacks' and crystalline oxides' values were calculated beforehand in the DFT code, with the same PAW files. A threshold shift is the vacuum step of a blank, which is the same stack with a layer of HfO₂, less this stack's.", "check_against_measurements": "This method missed its check: for six elements, differences between mean shifts were 0.32 V off, where 0.25 was allowed and predicting no change gives 0.44. That supports a large change's direction, and not its size. The other quantities are unchecked. Measured with Ti alone, in other stacks: about +0.25 V for 1 nm of its oxide (Maeng et al., Applied Physics Letters 96, 082905, 2010). No measured shift was compared for V.", "limits": "There is no silicon channel, gate metal or fixed charge, and the layer was put at the interface by hand. The potentials have no explicit long-range electrostatics. PET-MAD's energies favour large dipoles more than r²SCAN's do, so it probably exaggerates differences between layers. The slab's free faces can set its gap. The melt's height is fixed by an assumed volume for each oxide, which the added thickness mostly repeats.", "note": "This is one small glass. Its step scatters from glass to glass by 0.6 to 1.2 V, depending on the layer, so only the mean of many is a prediction. A state's shares are as the DFT code divides it among the atoms, and another division would give other shares.", "zero_of_the_shifts": "The blank only adds HfO₂ to HfO₂, which should shift nothing, yet its vacuum step lies 0.26 ± 0.05 V from that of the stack with no layer, for an unknown cause. So the zero of these shifts is unsure by about that much, and those from the blank were mostly more negative than the measured ones. This layer's mean shift is negative from the blank and positive from the stack with no layer, so the calculation doesn't show which way it moves a threshold.", "threshold_shift_of_all_cells_V": {"mean": -0.222, "standard_error": 0.061, "cells": 125, "mean_from_the_stack_with_no_layer": 0.061}, "r2SCAN": {"vacuum_step_hafnia_less_silica_eV": 0.224, "slab_gap_eV": 1.047, "highest_filled_state_shares": {"O": 0.95, "Si": 0.0, "Hf": 0.05, "Ti": 0.0, "V": 0.0}, "lowest_empty_state_shares": {"O": 0.27, "Si": 0.02, "Hf": 0.01, "Ti": 0.0, "V": 0.7}, "threshold_shift_V": -0.771, "largest_force_left_eV_per_angstrom": 0.426, "dopants": {"Ti": {"effective_coordination_number": 5.24, "oxygen_bond_angstrom": 1.954, "share_of_its_oxygens_on_Si": 0.0, "share_of_its_oxygens_on_Hf": 1.0}, "V": {"effective_coordination_number": 3.8, "oxygen_bond_angstrom": 1.713, "share_of_its_oxygens_on_Si": 0.25, "share_of_its_oxygens_on_Hf": 0.58}}, "Si_O_Si_bridges": 44, "oxygens_on_one_Si": 8, "O_O_bonds": 0}, "structure_from_the_learned_potentials": {"cell_angstrom": [10.5, 10.5, 30.0], "elements": "O O Si Si O O O O O Si O O O Si Si Si O O Si O Si O O Si O Si O Si O O O O O O O Si Si O Si O Si Si Si O O O Si Si O Si O O O O Si O O Si O O O O O O Si O O O O O Si O Hf O O O O Hf Hf Hf O O O O O Hf O Hf O Hf O O O O Hf Hf O O Hf O O O Hf Hf Hf O O O O Hf O O Hf O O Hf Hf O O O O O O O O Hf O Hf O O O O Hf O O O Hf Hf O Hf O O Hf O Ti O Ti O V O V O O O O O O O V O O V V O O O V O O O O", "tags": "010111000101001111101011001110110110000000100001010000011011101101010011221212221111212121112222121211121222112221121122122111121112122122211212111111111111111111111111111", "positions_angstrom": [[4.548, 9.423, 6.436], [9.727, 3.559, 9.563], [1.286, 8.733, 9.045], [0.615, 0.935, 10.078], [2.541, 8.276, 13.59], [7.274, 10.277, 11.713], [8.358, 1.677, 8.606], [8.595, 7.397, 7.899], [8.01, 4.345, 7.711], [4.871, 7.071, 10.189], [7.079, 8.586, 5.946], [9.617, 0.736, 10.75], [4.397, 6.359, 8.823], [4.321, 5.8, 7.326], [6.417, 8.888, 11.762], [3.792, 7.886, 12.669], [9.064, 8.284, 10.516], [7.472, 3.854, 10.873], [8.992, 4.41, 10.725], [0.946, 1.65, 8.588], [9.369, 7.221, 9.332], [2.76, 8.645, 8.357], [5.896, 1.266, 9.823], [2.482, 2.409, 12.028], [8.089, 6.135, 5.72], [7.242, 4.876, 6.367], [7.435, 7.804, 12.45], [4.542, 2.156, 9.863], [5.063, 8.906, 12.702], [6.336, 0.711, 5.464], [5.866, 8.374, 10.285], [3.551, 7.49, 11.09], [6.229, 2.314, 7.503], [5.506, 3.995, 12.644], [2.192, 2.141, 13.585], [0.662, 1.818, 6.977], [0.393, 9.435, 6.37], [3.767, 2.085, 8.438], [6.037, 2.273, 5.906], [2.039, 2.406, 6.401], [8.977, 3.139, 8.175], [6.831, 1.205, 8.504], [8.832, 0.212, 12.078], [0.237, 0.528, 6.071], [6.647, 10.227, 7.883], [4.456, 2.57, 5.765], [3.451, 2.866, 7.02], [9.029, 7.981, 12.145], [1.895, 8.942, 5.928], [9.77, 5.325, 13.53], [9.952, 2.892, 6.892], [6.951, 3.549, 5.394], [3.434, 4.455, 7.303], [9.718, 8.455, 5.777], [8.378, 7.651, 6.312], [3.743, 1.735, 11.219], [1.238, 2.01, 11.118], [3.227, 8.516, 6.783], [9.563, 9.396, 12.713], [2.844, 4.075, 12.026], [2.365, 3.737, 16.887], [3.613, 6.975, 6.456], [4.981, 3.702, 10.041], [5.76, 5.95, 10.964], [6.135, 9.835, 6.386], [8.903, 5.872, 10.067], [0.512, 7.299, 9.221], [9.888, 6.799, 12.809], [0.296, 9.447, 7.983], [5.799, 5.492, 6.76], [5.986, 4.373, 11.096], [1.316, 9.927, 10.177], [1.514, 0.118, 23.076], [5.349, 8.872, 22.597], [1.254, 5.319, 19.06], [0.146, 0.122, 24.549], [1.31, 7.169, 20.951], [9.351, 1.868, 24.176], [1.513, 7.118, 23.075], [9.351, 8.866, 24.179], [5.108, 3.224, 16.468], [8.458, 2.096, 19.284], [7.502, 1.757, 15.722], [9.426, 10.296, 15.831], [5.394, 7.121, 24.555], [1.489, 3.288, 15.124], [8.206, 0.118, 24.605], [5.123, 5.329, 20.47], [2.626, 1.868, 22.792], [10.347, 5.357, 20.522], [3.886, 3.669, 20.524], [9.235, 0.027, 20.514], [0.146, 7.121, 24.55], [8.206, 3.618, 24.603], [4.098, 8.867, 24.18], [6.762, 7.118, 23.081], [2.984, 6.707, 16.13], [0.098, 5.374, 22.592], [0.075, 9.124, 17.145], [7.874, 1.868, 22.793], [3.352, 8.9, 19.08], [9.233, 7.214, 20.658], [4.125, 4.988, 16.626], [1.513, 3.618, 23.076], [5.018, 8.818, 20.494], [8.205, 7.117, 24.606], [5.394, 0.12, 24.554], [7.875, 5.369, 22.792], [3.79, 5.429, 18.571], [4.978, 1.928, 20.433], [7.876, 8.867, 22.793], [5.394, 3.62, 24.555], [4.098, 5.368, 24.181], [8.908, 5.259, 19.11], [0.682, 2.377, 18.887], [4.099, 1.867, 24.182], [7.771, 7.005, 19.209], [6.54, 8.791, 19.14], [0.099, 8.872, 22.593], [5.348, 5.373, 22.598], [3.974, 7.03, 20.647], [0.146, 3.619, 24.548], [2.953, 3.619, 24.603], [6.497, 7.066, 20.964], [5.089, 0.672, 16.853], [10.116, 1.994, 20.475], [6.469, 3.624, 20.945], [6.763, 0.117, 23.082], [6.572, 0.238, 20.739], [1.202, 3.629, 20.987], [4.052, 0.099, 20.781], [2.954, 0.118, 24.604], [2.459, 6.978, 19.242], [0.098, 1.873, 22.59], [2.627, 8.868, 22.789], [1.333, 0.011, 20.896], [9.35, 5.368, 24.178], [6.762, 3.618, 23.081], [5.347, 1.873, 22.597], [2.244, 3.518, 19.103], [0.755, 7.878, 18.6], [2.953, 7.118, 24.602], [10.423, 8.833, 20.349], [2.626, 5.368, 22.791], [2.523, 0.081, 19.427], [9.63, 4.349, 12.199], [7.756, 3.741, 19.449], [8.038, 6.803, 17.09], [6.05, 1.909, 17.027], [5.868, 5.712, 15.897], [4.006, 4.726, 13.138], [10.286, 2.34, 15.512], [8.832, 1.253, 13.334], [6.022, 2.442, 18.762], [1.016, 10.357, 18.353], [4.237, 6.406, 13.279], [9.121, 3.725, 20.935], [6.45, 5.394, 19.014], [7.581, 5.469, 16.145], [8.999, 8.92, 18.674], [3.481, 4.27, 14.65], [7.724, 10.274, 19.35], [8.986, 1.264, 15.12], [2.065, 9.307, 16.203], [8.527, 5.298, 14.566], [0.394, 7.595, 15.643], [2.021, 7.906, 15.33], [3.336, 1.697, 19.04], [7.774, 4.128, 17.073], [0.631, 4.838, 14.276], [7.412, 0.419, 17.92]]}, "structure_after_r2SCAN": {"cell_angstrom": [10.5, 10.5, 30.0], "elements": "O O Si Si O O O O O Si O O O Si Si Si O O Si O Si O O Si O Si O Si O O O O O O O Si Si O Si O Si Si Si O O O Si Si O Si O O O O Si O O Si O O O O O O Si O O O O O Si O Hf O O O O Hf Hf Hf O O O O O Hf O Hf O Hf O O O O Hf Hf O O Hf O O O Hf Hf Hf O O O O Hf O O Hf O O Hf Hf O O O O O O O O Hf O Hf O O O O Hf O O O Hf Hf O Hf O O Hf O Ti O Ti O V O V O O O O O O O V O O V V O O O V O O O O", "tags": "010111000101001111101011001110110110000000100001010000011011101101010011221212221111212121112222121211121222112221121122122111121112122122211212111111111111111111111111111", "positions_angstrom": [[4.548, 9.423, 6.436], [9.756, 3.59, 9.52], [1.286, 8.733, 9.045], [0.661, 0.936, 10.061], [2.634, 8.464, 13.485], [7.325, 10.324, 11.604], [8.358, 1.677, 8.606], [8.595, 7.397, 7.899], [8.01, 4.345, 7.711], [4.92, 7.106, 10.147], [7.079, 8.586, 5.946], [9.645, 0.759, 10.632], [4.397, 6.359, 8.823], [4.321, 5.8, 7.326], [6.497, 8.926, 11.677], [3.853, 8.018, 12.57], [9.071, 8.364, 10.429], [7.524, 3.881, 10.877], [9.035, 4.441, 10.685], [0.946, 1.65, 8.588], [9.374, 7.239, 9.318], [2.76, 8.645, 8.357], [5.897, 1.259, 9.814], [2.508, 2.47, 11.976], [8.089, 6.135, 5.72], [7.242, 4.876, 6.367], [7.518, 7.863, 12.39], [4.568, 2.182, 9.847], [5.147, 8.992, 12.601], [6.336, 0.711, 5.464], [5.959, 8.374, 10.203], [3.603, 7.61, 10.996], [6.229, 2.314, 7.503], [5.501, 4.03, 12.591], [2.232, 2.229, 13.529], [0.662, 1.818, 6.977], [0.393, 9.435, 6.37], [3.767, 2.085, 8.438], [6.037, 2.273, 5.906], [2.039, 2.406, 6.401], [8.977, 3.139, 8.175], [6.831, 1.205, 8.504], [8.867, 0.28, 11.969], [0.237, 0.528, 6.071], [6.647, 10.227, 7.883], [4.456, 2.57, 5.765], [3.451, 2.866, 7.02], [9.102, 8.068, 12.06], [1.895, 8.942, 5.928], [9.884, 5.45, 13.365], [9.952, 2.892, 6.892], [6.951, 3.549, 5.394], [3.434, 4.455, 7.303], [9.718, 8.455, 5.777], [8.378, 7.651, 6.312], [3.772, 1.779, 11.199], [1.264, 2.029, 11.084], [3.227, 8.516, 6.783], [9.617, 9.488, 12.621], [2.856, 4.137, 11.882], [2.43, 3.841, 16.684], [3.613, 6.975, 6.456], [5.066, 3.716, 9.974], [5.782, 5.974, 10.934], [6.135, 9.835, 6.386], [8.891, 5.905, 10.047], [0.512, 7.299, 9.221], [10.05, 6.896, 12.597], [0.296, 9.447, 7.983], [5.799, 5.492, 6.76], [6.03, 4.396, 11.066], [1.352, 9.927, 10.168], [1.542, 0.254, 22.701], [5.377, 9.008, 22.222], [1.352, 5.363, 18.739], [0.174, 0.258, 24.174], [1.341, 7.339, 20.522], [9.379, 2.004, 23.802], [1.542, 7.254, 22.7], [9.379, 9.002, 23.804], [5.186, 3.379, 16.213], [8.906, 2.506, 18.589], [7.515, 1.897, 15.455], [9.368, 10.369, 15.536], [5.422, 7.257, 24.18], [1.486, 3.378, 15.018], [8.234, 0.254, 24.23], [5.192, 5.452, 20.114], [2.654, 2.004, 22.418], [10.392, 5.533, 20.145], [3.963, 3.761, 20.262], [9.208, 0.194, 20.109], [0.175, 7.257, 24.175], [8.234, 3.755, 24.229], [4.126, 9.003, 23.805], [6.791, 7.254, 22.706], [2.974, 6.93, 16.192], [0.127, 5.51, 22.217], [-0.071, 9.084, 16.874], [7.902, 2.005, 22.418], [3.22, 9.096, 18.741], [9.249, 7.341, 20.332], [4.224, 5.101, 16.381], [1.542, 3.754, 22.701], [4.917, 8.944, 20.14], [8.233, 7.253, 24.231], [5.422, 0.256, 24.179], [7.903, 5.505, 22.417], [3.865, 5.446, 18.309], [5.076, 2.034, 20.097], [7.905, 9.004, 22.418], [5.423, 3.756, 24.18], [4.126, 5.504, 23.806], [8.978, 5.445, 18.714], [1.159, 2.068, 18.696], [4.127, 2.003, 23.807], [7.785, 7.135, 18.892], [6.446, 8.904, 18.775], [0.128, 9.009, 22.218], [5.376, 5.509, 22.223], [3.968, 7.139, 20.2], [0.174, 3.756, 24.173], [2.982, 3.755, 24.229], [6.49, 7.193, 20.587], [5.201, 0.804, 16.57], [10.22, 2.107, 20.074], [6.55, 3.756, 20.58], [6.791, 0.253, 22.707], [6.59, 0.376, 20.414], [1.217, 3.724, 20.596], [4.017, 0.244, 20.416], [2.982, 0.254, 24.229], [2.481, 7.08, 18.747], [0.127, 2.009, 22.216], [2.655, 9.005, 22.414], [1.339, 0.154, 20.587], [9.378, 5.504, 23.803], [6.79, 3.755, 22.706], [5.376, 2.01, 22.222], [2.426, 3.604, 18.875], [0.642, 7.726, 18.152], [2.981, 7.254, 24.228], [10.501, 8.969, 19.985], [2.654, 5.505, 22.416], [2.46, 0.356, 19.074], [9.77, 4.401, 12.098], [7.908, 3.89, 19.067], [8.058, 7.013, 16.726], [6.146, 2.052, 16.766], [5.845, 5.909, 15.506], [4.004, 4.838, 12.982], [10.293, 2.424, 15.396], [8.883, 1.398, 13.135], [6.224, 2.602, 18.469], [0.79, 10.186, 18.233], [4.242, 6.515, 13.157], [9.182, 3.858, 20.556], [6.498, 5.522, 18.629], [7.569, 5.69, 15.78], [8.923, 8.949, 18.381], [3.454, 4.412, 14.473], [7.702, 10.284, 19.087], [9.008, 1.377, 14.918], [1.98, 9.502, 16.039], [8.549, 5.503, 14.251], [0.461, 7.708, 15.288], [2.087, 8.089, 15.208], [3.599, 1.826, 18.634], [7.77, 4.342, 16.658], [0.701, 4.973, 14.176], [7.542, 0.635, 17.758]]}, "run_times": ["melt and quench of 2 cells with the learned potential PET-MAD, 64 runs (171 atoms): 2,806 to 5,474 s each on 4 vCPUs (AMD EPYC, Intel Xeon).", "r²SCAN relaxation, 127 runs (171 atoms): 115 to 875 s each on 16 vCPUs (AMD EPYC, Intel Xeon).", "HSE06 single point, 4 runs (171 atoms): 516 to 1,240 s each on 16 vCPUs (AMD EPYC, Intel Xeon)."]}